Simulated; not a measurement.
{"formula": "MnPd4PtAs", "space_group": "P4/mmm", "property": "optical response and colour of a metal", "method": {"name": "r²SCAN", "program": "dft", "known_error": "In our tests on 21 metals, its reflectance near 633 nm missed the measured one by 4 percentage points in the median, but by 19 to 28 in copper, TiN and AuAl₂, and in an earlier test by 38 in VN."}, "notes": ["The spectrum is that of independent particles, without local fields or spin–orbit coupling. The free electrons' damping isn't calculated, but taken as 0.1 eV. The transitions between bands are smeared by 0.1 eV, and their lifetimes, which would smooth peaks and dips, are left out.", "A reflectance is a flat surface's at normal incidence, and the colour is that of its mirror reflection in daylight. They and ε are means over polarisations. The film is free-standing and has that mean ε, and the sunlight is AM1.5G. The sphere is far smaller than the wavelength, and a value for a range is a mean over photon energy.", "These are the figures of the magnetic order that is given, and can change much with that order. The plasma energy and colour can be far off if the moments are false.", "The lowest plasmon is taken as the first energy at which ε₁ rises through zero with an ε₂ under 2, or under 5 if that zero is sharp.", "The remaining notes are on the crystal's structure and ground state.", "r²SCAN can give a metal moments that are too large, or that the real one lacks, and can choose the wrong order."], "structure": {"cell": {"a": 3.953, "c": 6.989}, "sites": [["Mn", "1a", 0, 0, 0], ["Pd", "4i", 0, 0.5, 0.2824], ["Pt", "1c", 0.5, 0.5, 0], ["As", "1d", 0.5, 0.5, 0.5]], "relaxed_in": "r²SCAN", "starting_structure": "a calculated one from the Open Quantum Materials Database"}, "values": {"unscreened_plasma_energy_of_free_electrons_eV": 4.64, "least_unscreened_plasma_energy_over_polarisations_eV": 4.41, "polarisation_of_plasmon_and_onset": "along c", "lowest_plasmon_eV": null, "interband_onset_eV": null, "reflectance_percent": {"450 nm": 57, "550 nm": 60, "633 nm": 62, "650 nm": 62}, "permittivity_at_633_nm": {"ε1": -5.6, "ε2": 26}, "interband_ε2": {"0.5 eV": 26, "0.75 eV": 27, "1 eV": 35, "1.25 eV": 35, "1.5 eV": 32, "2 eV": 25, "3 eV": 12, "5 eV": 5.5}, "plasmonic_quality_−ε1/ε2_at_633_nm": 0.21, "colour_CIELAB": {"L*": 82, "a*": 1, "b*": 3, "C*": 3}, "sunlight_absorbed_by_an_opaque_piece_percent": 39, "daylight_through_a_10_nm_film_percent": 20, "width_of_hyperbolic_range_eV": 0.0, "absorption_of_a_small_sphere_in_water_um2_per_um3": {"400 to 700 nm": 15, "700 to 1350 nm": 4.0}, "mean_interband_ε2_from_800_to_2500_nm": 32}, "ground_state": {"method": "r²SCAN", "program": "dft", "energy_above_hull_meV_per_atom": 0, "magnetic_order": "ferromagnetic"}, "notes_on_the_results": {"notes": ["The free electrons' plasma energy is 4.64 eV (4.4 across c and 5.1 along c). The plasmon is given for light polarised along c, where the crystal conducts best. That polarisation's ε₁ first rises through zero at 0.88 eV, but with an ε₂ of 24 that is too damped to count as a plasmon. That polarisation has no plasmon up to 24 eV.", "Up to 8 eV, the mean ε₂ of the transitions between bands has a local peak of 35 at 1.2 eV. For light polarised along c, the ε₂ of the transitions between bands is already over 1 at 0.3 eV, the lowest energy that is looked at, so no onset is given.", "The absorption of a small sphere of it in water has no strong, clear peak between 0.5 and 5 eV, but rises to 91 μm² per μm³ by 5 eV. The sphere's plasmon needs ε₁ near −3.5 and a small ε₂.", "From 7.61 eV to 8 eV, the highest that is looked at, ε₁ is negative for one polarisation and positive for another, and that is the widest of several such stretches. But to count as hyperbolic it has to be larger in size than ε₂ in both, and no such range is 0.05 eV wide. Within that stretch it comes nearest at 7.99 eV, where ε is 0.09 + 3.2i across c and −0.55 + 3.1i along c."]}, "run_times": {"this_property": ["r²SCAN single point with independent-particle optics (7 atoms, 800 k-points, 400-point k-mesh for the optics, 127 bands, k·p interpolation between the k-points, spin-polarised): 2.1 min on 4 vCPUs (AMD EPYC)."]}}